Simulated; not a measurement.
{"formula": "Ca0.75Sr0.25V4O9", "space_group": "P4/n", "property": "random alloy", "of": {"alloy": "Ca1-xSrxV4O9", "x": 0.25}, "method": {"name": "r²SCAN+U (U = 1 eV on V) on a special quasirandom cell of 112 atoms, at 0 K and without the entropy of mixing; the gap is HSE06's without spin–orbit coupling, from that cell's highest filled level to its lowest empty one", "program": "The DFT code, and icet 4.0 for the arrangement", "known_error": "In our tests on seven magnetic oxides of Ti or V, HSE06's gap was 0.9 to 2.2 eV wider than the measured one."}, "notes": ["The gap is that of one small arrangement, whose outermost levels may lie on a few atoms, so it can differ in a larger cell.", "In our tests two codes' mixing energies differed by up to 1.3 meV per atom, which here would be 0.10 eV in the interaction parameter.", "HSE06 can hold up the moments of an open d shell, and open a false gap in a compound that is really a metal, or make a real gap far too wide.", "r²SCAN+U can choose the wrong magnetic order for an end member, or give one to a crystal that really has none.", "The cell holds only 2 Sr atoms, so it is a rough stand-in for a random alloy.", "The distances are means over each shared site's 8 nearest atoms.", "The formation energy is relative to fcc Ca, fcc Sr (ferromagnetic in r²SCAN, unlike the real metal; the moments lower that metal by about 8 meV per Sr atom), V's fitted energy and O₂'s fitted energy."], "caution": "Some of these results are doubtful; see the notes after them.", "structure": {"origin_choice": 2, "cell": {"a": 8.322, "c": 5.058}, "sites": [[{"Ca": 0.75, "Sr": 0.25}, "2c", 0.25, 0.25, 0.3409], ["V", "8g", 0.0371, 0.6587, 0.1287], ["O", "2a", 0.25, 0.75, 0], ["O", "8g", -0.0021, 0.3238, 0.5597], ["O", "8g", 0.043, 0.143, 0.032]], "relaxed_in": "r²SCAN+U", "starting_structure": "one between the relaxed CaV4O9 and SrV4O9, both begun in the structure of CaV4O9, which is a measured one from the Crystallography Open Database"}, "values": {"band_gap_eV": 3.98, "mixing_energy_meV_per_atom": 1.6, "interaction_parameter_eV_per_shared_site": 0.119, "formation_energy_eV_per_atom": -2.654, "net_spin_moment_μB_per_atom": 0.0, "mean_sizes_of_spin_moments_in_atomic_spheres_μB": {"V": 0.7}, "density_g_per_cm3": 3.79, "volume_Å3_per_atom": 12.51, "volume_above_vegards_law_percent": -0.5, "mean_nearest_neighbour_distances_Å": {"Ca–O": 2.45, "Sr–O": 2.54}}, "ground_state": {"method": "r²SCAN+U", "program": "dft", "energy_above_hull_meV_per_atom": 12}, "notes_on_the_results": {"notes": ["Among measured and predicted phases the hull is of CaV2O5 (Pmmn), VO2 (P2_1/c), Sr2V3O9 (Cc) and V5O9 (P1), and lies 10 meV per atom below the end members in this structure, from which the mixing energy is taken.", "The cell's spins were started in the antiferromagnetic order that was found for CaV4O9, with its ions' orbitals filled as in the end members. No other start was tried, so a lower state may exist, and a real alloy's spins may be disordered. The mixing energy is taken from each end member's own lowest state, which for SrV4O9 is antiferromagnetic.", "A U can give moments to a compound with one d electron that really has none, as it does the metal SrVO₃, and VO₂, whose ions really pair. An end member here has similarly small moments, so the alloy's values may share that doubt.", "The structure is the supercell's average, in CaV4O9's symmetry, and the atoms lie up to 0.10 Å from its sites. A learned potential took the relaxation's first steps, and DFT finished it."]}, "run_times": {"this_property": ["The learned potential PET-OMat, first guess at the structure, which DFT may not use, 2 runs (28 atoms): 14 to 18 s each on 4 vCPUs.", "r²SCAN+U single point, 15 runs: from 8 s (28 atoms, 24 k-points, light settings) to 93 s (28 atoms, 128 k-points, spin-polarised) on 4 vCPUs, summing to 6.7 min.", "r²SCAN+U single point, 23 runs (spin-polarised): from 10 s (28 atoms, 24 k-points, light settings) to 74 s (28 atoms, 128 k-points) on 16 vCPUs (AMD EPYC), summing to 7.0 min.", "r²SCAN+U search for the lowest filling of the orbitals, 5 runs (spin-polarised, light settings): from 29 s to 86 s (both of those: 28 atoms, 8 k-points) on 4 vCPUs (Intel Xeon), summing to 4.3 min.", "r²SCAN+U relaxation, 3 runs (spin-polarised): from 16 s (28 atoms, 24 k-points, 7 steps) to 34 s (28 atoms, 24 k-points, 5 steps) on 16 vCPUs (AMD EPYC), summing to 71 s.", "r²SCAN+U single point with band energies (56 atoms, 64 k-points, bands at 29 k-points, spin-polarised): 5 s on one H100 GPU.", "r²SCAN+U single point with band energies (56 atoms, 64 k-points, bands at 11 k-points, spin-polarised): 1.8 min on 4 vCPUs (Intel Xeon 6975P-C).", "r²SCAN+U single point, 11 runs (28 atoms): from 12 s (24 k-points, light settings) to 33 s (24 k-points, spin-polarised, light settings) on 4 vCPUs (Intel Xeon), summing to 4.7 min.", "r²SCAN+U single point, 30 runs (spin-polarised): from 9 s (28 atoms, 24 k-points, light settings) to 9.5 min (112 atoms, 36 k-points) on 16 vCPUs (Intel Xeon), summing to 19 min.", "r²SCAN+U relaxation, 5 runs (spin-polarised): from 16 s (28 atoms, 16 k-points, 6 steps) to 3.7 min (112 atoms, 8 k-points, 6 steps) on 16 vCPUs (Intel Xeon), summing to 4.9 min.", "r²SCAN+U single point with band energies, 4 runs (spin-polarised): from 57 s (28 atoms, 128 k-points, bands at 48 k-points) to 11 min (112 atoms, 36 k-points, bands at 46 k-points) on 16 vCPUs (Intel Xeon), summing to 23 min.", "The learned potential PET-OMat, relaxations of the shaken end members, with the choice of their supercell (112 atoms): 40 s on 4 vCPUs (Intel Xeon).", "icet and the learned potential PET-OMat, search for a special quasirandom structure, and its relaxation to start DFT from (112 atoms): 38 s on 4 vCPUs (Intel Xeon).", "HSE06 single point with band energies (112 atoms, 4 k-points, bands at 1 k-point, spin-polarised): 3.9 min on 32 vCPUs (Intel Xeon).", "Together these used 18 vCPU-hours and 5 s of an H100.", "Its runs, timed or not, include those on its pure end members."]}}